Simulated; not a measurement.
{"formula": "ScSnH", "space_group": "P-6m2", "property": "Mössbauer parameters", "of": {"nucleus": "119Sn"}, "method": {"name": "r²SCAN", "program": "dft", "known_error": "In our tests its isomer shifts missed 27 measured ones by 0.12 mm/s on average, and its splittings were typically a quarter off, and too large for tin(II)."}, "notes": ["The parameters are for atoms at rest. Velocities are for the γ ray of 23.87 keV. The splitting has the sign of eQVzz, for the excited level's tabulated quadrupole moment Q of −132 mb (Stone, IAEA, INDC(NDS)-0833, 2021).", "The isomer shift is against CaSnO₃ or SnO₂, from the density at the nucleus by a straight line that is fitted to the measured shifts of 27 sites. How well it ranks similar crystals hasn't been tested.", "Spin–orbit coupling is left out, which can move the gradients at and beside Sn. In our tests it moved some heavy elements' by next to nothing, and Bi's in Bi₂Se₃ by over half."], "values": {"sites": {"Sn": {"isomer_shift_mm_per_s": 2.23, "quadrupole_splitting_mm_per_s": 2.65, "Vzz_1e21_V_per_m2": -32.0, "asymmetry": 0, "Vzz_axis": "along c"}}}, "structure": {"cell": {"a": 3.395, "c": 4.894}, "sites": [["Sc", "1a", 0, 0, 0], ["Sn", "1d", "1/3", "2/3", 0.5], ["H", "1e", "2/3", "1/3", 0]], "relaxed_in": "r²SCAN", "starting_structure": "a calculated one from the Alexandria database"}, "ground_state": {"method": "r²SCAN", "program": "dft", "energy_above_hull_meV_per_atom": 0, "magnetic_order": "none"}, "notes_on_the_results": {"notes": ["By Löwdin's projections, Sn's valence shell holds 1.53 s and 2.82 p electrons, of which the p orbital along the axis of Vzz holds 1.22 electrons, and the two across it 0.80 each on average. These counts move charge from anions to cations, so they compare only between sites with like neighbours, and to about 0.03 electron. In our tests such counts followed large changes of a gradient, but not always those of about 10%. In a few test crystals an s electron was worth about +3.6 mm/s of shift, and a p electron −0.4."]}, "run_times": {"this_property": ["r²SCAN single point with electric field gradients (3 atoms, 25,047 k-points): 20 s on 16 vCPUs (Intel Xeon).", "r²SCAN single point with electric field gradients (3 atoms, 9,792 k-points): 9 s on 4 vCPUs (AMD EPYC).", "r²SCAN single point (3 atoms, 5,600 k-points): 7 s on 4 vCPUs (AMD EPYC).", "Together these used 6.4 vCPU-minutes."]}}